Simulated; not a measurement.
{"formula": "Cu3Mn3Te2O16", "space_group": "Cm", "property": "orbital make-up of the electronic states", "method": {"name": "r²SCAN+U (U = 3 eV on Cu and 1.7 eV on Mn), with Löwdin's projections of the states", "program": "our DFT code", "known_error": "In our tests on eleven compounds of Cr to Ni, VASP's U, which acts on other orbitals than our DFT code's, gave the d states 1 to 9 points more of the valence edge, in one made the lowest empty state another band's, and moved the d states' centre up by up to 0.4 eV and the anion's p down by up to 0.6 in the five where those were compared, while another choice of orbitals often changes a share by 10 to 60% of itself."}, "notes": ["Our DFT code projects the states on free atoms' orbitals, made orthogonal by Löwdin's method, and our own script averages over energy, so counts and shares are approximate.", "A shell's centre is the mean energy of the middle 80% of its filled states, over all its element's atoms, and its marks are the means around their 10% and 90% points. Its count includes its share of the bonds, so a formally empty shell has one too.", "What a shell has below the lowest energy that is counted, as in the 2s bands of N, O and F, is left out, so its count can be short.", "Energies are from the Fermi level, and states are counted down to −12 eV, or −17 for Te 5s. A shell may have gaps between its marks, so its centre is a mean and needn't be a level. Weight in a distant band can pull a mark far out, and the centre too.", "The U lowers the filled states of the shell that it acts on and raises the empty ones, so these figures depend on its size.", "Densities of states are of both spins, and are converged to about 5%, except beside narrow peaks and in dips. Those at the Fermi level are averaged over about 0.1 eV, so beside a steep edge they take in its tail.", "The rest of the states lies in shells that aren't named, such as most elements' outer s, or in no orbital, as between the atoms. Most metals' empty p shells aren't projected on, so their neighbours' counts and shares take in part of that weight.", "These states are calculated without spin–orbit coupling, which would split Te 5p.", "The remaining notes are on the crystal's structure and ground state.", "r²SCAN+U can choose the wrong magnetic order, or give one to a crystal that really has none."], "caution": "The crystal's structure or ground state is in some doubt; see the notes after the results.", "values": {"filled_shells": {"Cu 3d": {"electrons_per_atom": 9.1, "centre_eV": -4.23, "lower_mark_eV": -6.5, "upper_mark_eV": -1.8}, "Mn 3d": {"electrons_per_atom": 4.8, "centre_eV": -4.74, "lower_mark_eV": -6.9, "upper_mark_eV": -2.2}, "Te 5s": {"electrons_per_atom": 0.7, "centre_eV": -10.61, "lower_mark_eV": -10.9, "upper_mark_eV": -7.3}, "Te 5p": {"electrons_per_atom": 1.2, "centre_eV": -6.44, "lower_mark_eV": -7.5, "upper_mark_eV": -3.5}, "O 2p": {"electrons_per_atom": 4.9, "centre_eV": -3.63, "lower_mark_eV": -6.8, "upper_mark_eV": -1.4}}, "states_at_the_fermi_level_per_eV_per_atom": 0.13, "mean_states_per_eV_per_atom_in_ranges_from_the_fermi_level": {"−1.5 to 0 eV": 0.34, "−0.3 to 0 eV": 0.13, "0 to 0.3 eV": 0.11, "0 to 1.5 eV": 0.17}, "shares_at_the_fermi_level_percent": {"O 2p": 64, "Cu 3d": 27, "Mn 3d": 3, "Te 5p": 1, "the rest": 4}, "states_at_the_fermi_level_per_eV_per_atom_of_its_element": {"Cu 3d": 0.29, "Mn 3d": 0.035, "Te 5s": 0.006, "Te 5p": 0.011, "O 2p": 0.13}}, "structure": {"cell": {"a": 10.295, "b": 5.681, "c": 9.158, "beta": 93.84}, "sites": [["Cu", "2a", 0, 0, 0], ["Cu", "4b", 0.0889, 0.2533, 0.497], ["Mn", "2a", 0.3384, 0, 0.5035], ["Mn", "4b", 0.2541, 0.2512, 0.9978], ["Te", "2a", 0.4958, 0, 0.7731], ["Te", "2a", 0.8474, 0, 0.2775], ["O", "2a", 0.0158, 0, 0.372], ["O", "2a", 0.1772, 0, 0.5854], ["O", "2a", 0.179, 0, 0.0928], ["O", "2a", 0.3366, 0, 0.8945], ["O", "2a", 0.4951, 0, 0.4081], ["O", "2a", 0.6387, 0, 0.6427], ["O", "2a", 0.6958, 0, 0.1223], ["O", "2a", 0.8251, 0, 0.8969], ["O", "4b", 0.0826, 0.2546, 0.8874], ["O", "4b", 0.2709, 0.2552, 0.378], ["O", "4b", 0.4058, 0.2727, 0.1273], ["O", "4b", 0.4056, 0.2196, 0.6433]], "relaxed_in": "r²SCAN+U (U = 3 eV on Cu and 1.7 eV on Mn)", "starting_structure": "a calculated one from the Materials Project"}, "ground_state": {"method": "r²SCAN+U", "program": "our DFT code", "energy_above_hull_meV_per_atom": 116, "magnetic_order": "ferrimagnetic", "kind_of_order_is_decided_in_this_method": false}, "notes_on_the_results": {"notes": ["Within 1.5 eV of the Fermi level the density of states, per eV and atom and averaged over about 0.1 eV, is highest (0.95) at the lower end of that range. Within 1.5 eV of the Fermi level it is lowest (0.041) at −0.40 eV.", "The remaining notes are on the crystal's structure and ground state.", "The magnetic order is undecided, since the lowest states are too close to rank with confidence.", "Against the structure on which the magnetic orders were first compared, the lowest one's relaxation shifts atoms by up to 0.14 Å.", "The electrons with a U may settle in several states, and this is the lowest that a search found in this cell.", "The crystal comes out as a metal with its U, which suits insulators: a U favours moments, and an order of charges or orbitals that would open a gap can be missed."]}, "run_times": {"this_property": ["Our DFT code, r²SCAN+U single point with density of states (24 atoms, 196 k-points, 1,352-point k-mesh for the density of states, spin-polarised): 8.0 min on 16 vCPUs (AMD EPYC)."]}}